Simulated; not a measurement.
{"material": "amorphous Si₉₀Zr₁₀ oxynitride with 20% N", "nominal_atomic_percent": {"N": 12.9, "O": 51.61, "Si": 31.94, "Zr": 3.55}, "how_its_cells_were_made": "The learned potential PET-MAD-S 1.6 cooled 6 melts of about 100 atoms (starting temperature 3800 to 4300 K) at 84 to 95 K/ps, with its pressure corrected to DFT's, to 45% of their starting temperature, and then to 300 K in a few ps. VASP, in r²SCAN+rVV10 without spin, then relaxed each glass's atoms and volume at 0 K. Springs kept the hot anions from pairing. So fast a quench leaves more disorder than a real glass has, and the composition may really crystallise or unmix.", "cell": "Number 5 of 6. One cell's values scatter about the glass's.", "atoms_in_the_cell": {"N": 12, "O": 52, "Si": 31, "Zr": 4}, "structure": {"method": "A learned potential's quench, last relaxed in r²SCAN+rVV10 by our DFT code.", "cubic_cell_side_angstrom": 10.78, "positions_angstrom": {"N": [[4.48, 5.17, 3.11], [4.68, 7.65, 3.07], [2.68, 6.31, 4.78], [0.14, 4.86, 5.9], [8.67, 10.64, 5.17], [8.29, 1.87, 3.39], [1.12, 3.07, 9.31], [10.52, 10.77, 3.55], [6.84, 1.86, 5.96], [3.55, 0.74, 5.17], [9.12, 3.44, 7.51], [10.24, 1.12, 9.09]], "O": [[10.26, 3.41, 2.56], [8.01, 10.75, 7.69], [9.66, 8.11, 4.02], [8.93, 10.23, 10.29], [7.75, 4.57, 9.48], [6.45, 7.92, 7.63], [9.4, 1.89, 0.68], [2.1, 5.11, 7.24], [7.29, 7.01, 0.51], [1.82, 0.21, 9.08], [4.97, 3.62, 1.05], [9.0, 8.18, 6.51], [6.25, 10.0, 9.48], [10.35, 9.44, 8.28], [3.69, 7.02, 7.39], [6.31, 1.16, 0.59], [2.61, 6.81, 1.69], [0.08, 5.99, 2.83], [0.65, 7.24, 7.34], [0.34, 9.34, 5.75], [7.68, 3.57, 1.36], [3.12, 8.71, 9.34], [10.24, 2.22, 5.27], [0.85, 8.66, 2.44], [4.04, 0.34, 10.19], [1.71, 1.7, 7.02], [9.79, 4.76, 0.53], [6.17, 2.21, 8.78], [7.0, 8.84, 2.58], [2.51, 6.18, 9.76], [3.95, 10.47, 7.59], [3.8, 8.78, 5.52], [9.21, 7.54, 1.68], [10.44, 5.47, 8.82], [7.15, 6.32, 3.15], [8.45, 7.61, 9.0], [4.93, 6.84, 9.7], [8.33, 3.98, 5.0], [6.34, 4.17, 7.18], [4.9, 10.49, 3.15], [5.25, 9.34, 0.86], [2.38, 0.08, 2.69], [0.45, 10.78, 0.9], [4.27, 2.56, 6.98], [2.53, 3.42, 5.19], [1.49, 4.68, 1.06], [3.85, 2.25, 2.91], [8.16, 5.87, 7.08], [0.44, 7.02, 0.22], [5.38, 6.55, 5.35], [5.98, 10.15, 5.97], [6.06, 3.32, 3.69]], "Si": [[1.82, 6.18, 0.43], [1.92, 4.88, 5.6], [10.48, 7.57, 2.74], [3.36, 6.48, 3.08], [1.16, 1.59, 8.57], [3.54, 7.17, 8.98], [7.8, 4.47, 7.82], [5.51, 10.72, 10.71], [9.91, 9.58, 4.67], [9.69, 3.65, 5.91], [10.05, 0.56, 10.77], [9.25, 10.56, 8.67], [5.86, 2.62, 7.24], [10.54, 8.51, 7.0], [5.63, 6.32, 3.75], [3.25, 10.3, 9.03], [3.89, 7.17, 5.81], [0.55, 5.61, 7.45], [4.35, 10.21, 6.05], [7.35, 0.22, 6.2], [8.84, 2.71, 2.03], [3.66, 0.73, 3.46], [5.36, 9.09, 2.48], [4.81, 3.56, 2.67], [7.93, 7.4, 7.41], [9.51, 1.13, 4.31], [0.05, 4.7, 1.8], [0.9, 10.31, 2.41], [7.6, 7.44, 2.05], [7.31, 2.78, 4.54], [2.98, 2.11, 6.1]], "Zr": [[9.39, 6.52, 10.42], [6.41, 3.05, 10.66], [10.03, 3.39, 9.47], [6.42, 8.07, 9.68]]}}, "density": {"method": "The volume that VASP's r²SCAN+rVV10 gave after the learned potential's quench.", "known_error": "It was 4% from the measured density (root mean square) in 45 oxide glasses and dense films.", "g_per_cm3": 2.96}, "thermal_conductivity": {"method": "Calculated by the harmonic theory of Allen and Feldman, in r²SCAN+rVV10 without spin, by our plane-wave PAW DFT code. That relaxed the cell's atoms again at its volume, to 0.003 eV/Å, and found its force constants by perturbation theory, at 500 eV and Γ. They were interpolated to 4×4×4 wavevectors, with the long-ranged forces of the Born charges. A mode's diffusivity sums its couplings to the others by the heat flux, and we gave that sum's delta function a Gaussian's standard deviation of 1.6 meV, which is four spacings of the lower half of the modes. The modes have Bose–Einstein statistics, and the structure is frozen at every temperature. Anharmonicity, the long free paths of sound waves, any electrons' heat and a film's interfaces are left out.", "known_error": "It usually reads low, and it failed its check on films. For about 55 bulk oxide glasses at room temperature, it gave a median 0.8 of the measured value, and 0.65 to 1.1 for eight in ten. About a quarter of those were measured as diffusivities, which we multiplied by our own heat capacities. For 19 oxide and nitride films the median was 0.8 too, but that range was 0.5 to 1.6, and it predicted the changes between one laboratory's films no better than assuming none. In–Zn and In–Ga–Zn oxides read 0.45 to 0.75, and no oxide of Hf or Zr could be checked. Other temperatures are nearly unchecked, and the cold values can be much lower still, as Si₃N₄'s was at 100 K.", "at_300_k_w_per_m_k": 0.923, "along_x_y_and_z_at_300_k_w_per_m_k": [0.875, 0.984, 0.91], "by_temperature_w_per_m_k": {"100 K": 0.417, "150 K": 0.607, "200 K": 0.744, "250 K": 0.846, "300 K": 0.923, "400 K": 1.03, "500 K": 1.1, "600 K": 1.14}}, "dielectric_response": {"method": "Perturbation theory in r²SCAN+rVV10 by our DFT code, on a shifted 2×2×2 mesh, with the ions' part from the harmonic modes at Γ. One soft mode can dominate that part in a cell.", "known_error": "These weren't themselves checked against measurements. In 356 oxide cells both constants were a median 2% above those of a method in VASP, whose static constant erred by about 25% against measured oxides. That one was 1.6 to 1.8 times too high for five of nine films with much La or Zr, and only 0.4 to 0.6 of the four highest measured constants, those of Nb₂O₅, SrTa₂O₆, LaLuO₃ and a bismuth borate.", "electronic_dielectric_constant": 2.85, "static_dielectric_constant": 6.27, "mean_born_charges_e": {"N": -2.07, "O": -1.8, "Si": 3.28, "Zr": 4.11}}, "run_times": ["r²SCAN+rVV10 relaxation, perturbation theory with a field and Allen–Feldman sums in our DFT code (99 atoms): 371 s on 16 vCPUs (AMD EPYC)."]}